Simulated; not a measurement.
{"material": "amorphous Zr₀.₉Mg₀.₁O₁.₉ on 4H-SiC", "family": "amorphous insulators on GaN and silicon carbide", "design": {"channel": "4H-SiC", "host": "Zr", "guest": "Mg", "share": 0.1, "nitrogen": 0}, "what": "one periodic stack of partly crystallised Zr₀.₉Mg₀.₁O₁.₉ and 4H-SiC(0001), with two interfaces", "formula": "Mg3Zr29C120H24O73Si120", "method": "Quenched from the melt with the learned potential PET-MAD, and partly relaxed in r²SCAN with the channel's inner planes held. The barriers use this stack's line-up, HSE06 edges for the channel, and dielectric-dependent PBE0 edges for the vibrating glass. The channel is two mirrored halves, whose backs are capped with hydrogen and face each other across a gap.", "check_against_measurements": {"summary": "Barriers for holes were compared with 18 photoemission values from three groups, mostly of simple oxides on GaN. A change of insulator within one group's values was 0.63 eV off, against 1.03 eV for predicting no change, but among the metal oxides alone it was hardly better than predicting no change. Barriers for electrons failed the same check (1.6 eV off, no better than no change), and oxynitrides, the interface's own dipole and the other properties are unchecked.", "properties": {"barrier for holes": {"bar": "missed, with an error in a change of 0.63 eV, where 0.5 was allowed and predicting no change gives 1.03", "least_change_taken_as_resolved": "0.65 eV"}}, "failed": {"barrier for electrons": "an error in a change of 1.63 eV, against a bar of 0.50 and 1.60 for predicting no change"}}, "known_limit": "Against 12 measured cases on GaN and SiC, ten of this method's conduction edges were within about 0.8 eV, as often high as low. MgO's was about 3 eV too low, and that of an oxide of Al and Ti 1.5 eV too high. So a change in the barrier for electrons between insulators was no better than predicting none.", "caveats": ["By our own rule, a cell is partly crystallised if its cations' strongest Bragg peak is over half a perfect crystal's. Glassy ones have 0.15 to 0.4 of it, and some lie between.", "The hybrid's gaps of these glasses can miss those of real films by about 2 eV either way. Silica's is 9.9 eV against a measured 8.9 (Afanas'ev and Stesmans, 2000), and MgO's barriers on GaN are 2.3 eV for holes and 0.1 for electrons, against a measured 1.2 and 2.8 (Supardan and colleagues, 2019)."], "quench_ps": 13.8, "partly_crystallised": true, "strongest_bragg_peak_of_the_cations": 0.548, "barriers_ev": {"electrons": -0.042, "holes": 2.426}, "r2scan_gap_at_one_k_point_ev": 2.37, "largest_force_left_ev_angstrom": 0.098, "structure_from_learned_potential": {"lattice_angstrom": [[9.228, 5.328, 0.0], [-9.228, 5.328, 0.0], [0.0, 0.0, 43.988]], "sites_fractional": [["Si", 0.0025, 0.506, 0.6243], ["Si", 0.1708, 0.8363, 0.6226], ["Si", 0.0042, 0.0034, 0.6232], ["Si", 0.1709, 0.3378, 0.6239], ["Si", 0.3384, 0.6699, 0.6229], ["Si", 0.3372, 0.1731, 0.622], ["Si", 0.5015, 0.5044, 0.6243], ["Si", 0.6718, 0.8383, 0.6232], ["Si", 0.504, 0.0043, 0.6225], ["Si", 0.673, 0.3393, 0.6234], ["Si", 0.8352, 0.6693, 0.6238], ["Si", 0.8386, 0.1688, 0.6239], ["C", 0.1706, 0.6692, 0.6091], ["C", 0.3371, 0.004, 0.6085], ["C", 0.1692, 0.1707, 0.6087], ["C", 0.3359, 0.5034, 0.6086], ["C", 0.5035, 0.8371, 0.6089], ["C", 0.5055, 0.3391, 0.6093], ["C", 0.6689, 0.67, 0.6095], ["C", 0.8376, 0.0035, 0.6087], ["C", 0.6713, 0.1703, 0.6094], ["C", 0.837, 0.504, 0.6086], ["C", 0.0032, 0.8358, 0.6093], ["C", 0.0027, 0.3375, 0.6101], ["Si", 0.1671, 0.6667, 0.566], ["Si", 0.3339, 0.0005, 0.5657], ["Si", 0.1668, 0.1674, 0.5659], ["Si", 0.3337, 0.5005, 0.566], ["Si", 0.5004, 0.8338, 0.5658], ["Si", 0.5012, 0.3348, 0.5661], ["Si", 0.6668, 0.667, 0.5663], ["Si", 0.834, 0.0006, 0.5659], ["Si", 0.6676, 0.1673, 0.5661], ["Si", 0.8339, 0.5006, 0.566], ["Si", 0.0003, 0.8336, 0.5661], ["Si", 0.0003, 0.3341, 0.5665], ["C", 0.1667, 0.5, 0.5516], ["C", 0.3333, 0.8333, 0.5516], ["C", 0.1667, 1.0, 0.5516], ["C", 0.3333, 0.3333, 0.5516], ["C", 0.5, 0.6667, 0.5516], ["C", 0.5, 0.1667, 0.5516], ["C", 0.6667, 0.5, 0.5516], ["C", 0.8333, 0.8333, 0.5516], ["C", 0.6667, 1.0, 0.5516], ["C", 0.8333, 0.3333, 0.5516], ["C", 0.0, 0.6667, 0.5516], ["C", 0.0, 0.1667, 0.5516], ["Si", 0.1667, 0.5, 0.5085], ["Si", 0.3333, 0.8333, 0.5085], ["Si", 0.1667, 1.0, 0.5085], ["Si", 0.3333, 0.3333, 0.5085], ["Si", 0.5, 0.6667, 0.5085], ["Si", 0.5, 0.1667, 0.5085], ["Si", 0.6667, 0.5, 0.5085], ["Si", 0.8333, 0.8333, 0.5085], ["Si", 0.6667, 1.0, 0.5085], ["Si", 0.8333, 0.3333, 0.5085], ["Si", 0.0, 0.6667, 0.5085], ["Si", 0.0, 0.1667, 0.5085], ["C", 0.1667, 0.6667, 0.4942], ["C", 0.3333, 0.0, 0.4942], ["C", 0.1667, 0.1667, 0.4942], ["C", 0.3333, 0.5, 0.4942], ["C", 0.5, 0.8333, 0.4942], ["C", 0.5, 0.3333, 0.4942], ["C", 0.6667, 0.6667, 0.4942], ["C", 0.8333, 0.0, 0.4942], ["C", 0.6667, 0.1667, 0.4942], ["C", 0.8333, 0.5, 0.4942], ["C", 0.0, 0.8333, 0.4942], ["C", 0.0, 0.3333, 0.4942], ["Si", 0.1667, 0.6667, 0.4513], ["Si", 0.3333, 0.0, 0.4513], ["Si", 0.1667, 0.1667, 0.4513], ["Si", 0.3333, 0.5, 0.4513], ["Si", 0.5, 0.8333, 0.4513], ["Si", 0.5, 0.3333, 0.4513], ["Si", 0.6667, 0.6667, 0.4513], ["Si", 0.8333, 0.0, 0.4513], ["Si", 0.6667, 0.1667, 0.4513], ["Si", 0.8333, 0.5, 0.4513], ["Si", 0.0, 0.8333, 0.4513], ["Si", 0.0, 0.3333, 0.4513], ["C", 1.0, 0.5, 0.4371], ["C", 0.1667, 0.8333, 0.4371], ["C", 0.0, 0.0, 0.4371], ["C", 0.1667, 0.3333, 0.4371], ["C", 0.3333, 0.6667, 0.4371], ["C", 0.3333, 0.1667, 0.4371], ["C", 0.5, 0.5, 0.4371], ["C", 0.6667, 0.8333, 0.4371], ["C", 0.5, 1.0, 0.4371], ["C", 0.6667, 0.3333, 0.4371], ["C", 0.8333, 0.6667, 0.4371], ["C", 0.8333, 0.1667, 0.4371], ["Si", 1.0, 0.5, 0.394], ["Si", 0.1667, 0.8333, 0.394], ["Si", 0.0, 0.0, 0.394], ["Si", 0.1667, 0.3333, 0.394], ["Si", 0.3333, 0.6667, 0.394], ["Si", 0.3333, 0.1667, 0.394], ["Si", 0.5, 0.5, 0.394], ["Si", 0.6667, 0.8333, 0.394], ["Si", 0.5, 1.0, 0.394], ["Si", 0.6667, 0.3333, 0.394], ["Si", 0.8333, 0.6667, 0.394], ["Si", 0.8333, 0.1667, 0.394], ["C", 0.1667, 0.6667, 0.3797], ["C", 0.3333, 0.0, 0.3797], ["C", 0.1667, 0.1667, 0.3797], ["C", 0.3333, 0.5, 0.3797], ["C", 0.5, 0.8333, 0.3797], ["C", 0.5, 0.3333, 0.3797], ["C", 0.6667, 0.6667, 0.3797], ["C", 0.8333, 0.0, 0.3797], ["C", 0.6667, 0.1667, 0.3797], ["C", 0.8333, 0.5, 0.3797], ["C", 0.0, 0.8333, 0.3797], ["C", 0.0, 0.3333, 0.3797], ["H", 0.1667, 0.6667, 0.3554], ["H", 0.3333, 0.0, 0.3554], ["H", 0.1667, 0.1667, 0.3554], ["H", 0.3333, 0.5, 0.3554], ["H", 0.5, 0.8333, 0.3554], ["H", 0.5, 0.3333, 0.3554], ["H", 0.6667, 0.6667, 0.3554], ["H", 0.8333, 0.0, 0.3554], ["H", 0.6667, 0.1667, 0.3554], ["H", 0.8333, 0.5, 0.3554], ["H", 0.0, 0.8333, 0.3554], ["H", 0.0, 0.3333, 0.3554], ["Si", 0.0018, 0.5059, 0.9995], ["Si", 0.167, 0.8362, 0.9998], ["Si", 0.9953, 0.9972, 0.0002], ["Si", 0.1668, 0.3362, 0.0003], ["Si", 0.3302, 0.6673, 0.9992], ["Si", 0.3334, 0.1727, 0.0001], ["Si", 0.4994, 0.5046, 0.0002], ["Si", 0.6643, 0.8361, 0.9997], ["Si", 0.4969, 0.0026, 0.9998], ["Si", 0.6687, 0.3374, 0.9993], ["Si", 0.8309, 0.6697, 0.9987], ["Si", 0.836, 0.1733, 0.9989], ["C", 0.1663, 0.6695, 0.0145], ["C", 0.3319, 0.0043, 0.0142], ["C", 0.1639, 0.1672, 0.0138], ["C", 0.3318, 0.5019, 0.0144], ["C", 0.4973, 0.8351, 0.0134], ["C", 0.502, 0.3374, 0.014], ["C", 0.6663, 0.6703, 0.0143], ["C", 0.8319, 0.004, 0.0138], ["C", 0.6674, 0.1694, 0.0134], ["C", 0.8336, 0.5036, 0.0132], ["C", 0.9986, 0.8335, 0.0138], ["C", 0.001, 0.3382, 0.0139], ["Si", 0.1665, 0.667, 0.0571], ["Si", 0.333, 0.0007, 0.0571], ["Si", 0.1662, 0.1665, 0.0571], ["Si", 0.3329, 0.5005, 0.0572], ["Si", 0.4993, 0.8335, 0.0568], ["Si", 0.5007, 0.334, 0.057], ["Si", 0.6668, 0.6673, 0.057], ["Si", 0.8329, 0.0009, 0.0569], ["Si", 0.667, 0.1671, 0.0568], ["Si", 0.8333, 0.5008, 0.0567], ["Si", 0.9996, 0.8331, 0.0569], ["Si", 0.0002, 0.3343, 0.057], ["C", 0.1667, 0.5, 0.0714], ["C", 0.3333, 0.8333, 0.0714], ["C", 0.1667, 1.0, 0.0714], ["C", 0.3333, 0.3333, 0.0714], ["C", 0.5, 0.6667, 0.0714], ["C", 0.5, 0.1667, 0.0714], ["C", 0.6667, 0.5, 0.0714], ["C", 0.8333, 0.8333, 0.0714], ["C", 0.6667, 1.0, 0.0714], ["C", 0.8333, 0.3333, 0.0714], ["C", 0.0, 0.6667, 0.0714], ["C", 0.0, 0.1667, 0.0714], ["Si", 0.1667, 0.5, 0.1145], ["Si", 0.3333, 0.8333, 0.1145], ["Si", 0.1667, 1.0, 0.1145], ["Si", 0.3333, 0.3333, 0.1145], ["Si", 0.5, 0.6667, 0.1145], ["Si", 0.5, 0.1667, 0.1145], ["Si", 0.6667, 0.5, 0.1145], ["Si", 0.8333, 0.8333, 0.1145], ["Si", 0.6667, 1.0, 0.1145], ["Si", 0.8333, 0.3333, 0.1145], ["Si", 0.0, 0.6667, 0.1145], ["Si", 0.0, 0.1667, 0.1145], ["C", 0.1667, 0.6667, 0.1288], ["C", 0.3333, 0.0, 0.1288], ["C", 0.1667, 0.1667, 0.1288], ["C", 0.3333, 0.5, 0.1288], ["C", 0.5, 0.8333, 0.1288], ["C", 0.5, 0.3333, 0.1288], ["C", 0.6667, 0.6667, 0.1288], ["C", 0.8333, 0.0, 0.1288], ["C", 0.6667, 0.1667, 0.1288], ["C", 0.8333, 0.5, 0.1288], ["C", 0.0, 0.8333, 0.1288], ["C", 0.0, 0.3333, 0.1288], ["Si", 0.1667, 0.6667, 0.1717], ["Si", 0.3333, 0.0, 0.1717], ["Si", 0.1667, 0.1667, 0.1717], ["Si", 0.3333, 0.5, 0.1717], ["Si", 0.5, 0.8333, 0.1717], ["Si", 0.5, 0.3333, 0.1717], ["Si", 0.6667, 0.6667, 0.1717], ["Si", 0.8333, 0.0, 0.1717], ["Si", 0.6667, 0.1667, 0.1717], ["Si", 0.8333, 0.5, 0.1717], ["Si", 0.0, 0.8333, 0.1717], ["Si", 0.0, 0.3333, 0.1717], ["C", 1.0, 0.5, 0.1859], ["C", 0.1667, 0.8333, 0.1859], ["C", 0.0, 0.0, 0.1859], ["C", 0.1667, 0.3333, 0.1859], ["C", 0.3333, 0.6667, 0.1859], ["C", 0.3333, 0.1667, 0.1859], ["C", 0.5, 0.5, 0.1859], ["C", 0.6667, 0.8333, 0.1859], ["C", 0.5, 1.0, 0.1859], ["C", 0.6667, 0.3333, 0.1859], ["C", 0.8333, 0.6667, 0.1859], ["C", 0.8333, 0.1667, 0.1859], ["Si", 1.0, 0.5, 0.229], ["Si", 0.1667, 0.8333, 0.229], ["Si", 0.0, 0.0, 0.229], ["Si", 0.1667, 0.3333, 0.229], ["Si", 0.3333, 0.6667, 0.229], ["Si", 0.3333, 0.1667, 0.229], ["Si", 0.5, 0.5, 0.229], ["Si", 0.6667, 0.8333, 0.229], ["Si", 0.5, 1.0, 0.229], ["Si", 0.6667, 0.3333, 0.229], ["Si", 0.8333, 0.6667, 0.229], ["Si", 0.8333, 0.1667, 0.229], ["C", 0.1667, 0.6667, 0.2433], ["C", 0.3333, 0.0, 0.2433], ["C", 0.1667, 0.1667, 0.2433], ["C", 0.3333, 0.5, 0.2433], ["C", 0.5, 0.8333, 0.2433], ["C", 0.5, 0.3333, 0.2433], ["C", 0.6667, 0.6667, 0.2433], ["C", 0.8333, 0.0, 0.2433], ["C", 0.6667, 0.1667, 0.2433], ["C", 0.8333, 0.5, 0.2433], ["C", 0.0, 0.8333, 0.2433], ["C", 0.0, 0.3333, 0.2433], ["H", 0.1667, 0.6667, 0.2676], ["H", 0.3333, 0.0, 0.2676], ["H", 0.1667, 0.1667, 0.2676], ["H", 0.3333, 0.5, 0.2676], ["H", 0.5, 0.8333, 0.2676], ["H", 0.5, 0.3333, 0.2676], ["H", 0.6667, 0.6667, 0.2676], ["H", 0.8333, 0.0, 0.2676], ["H", 0.6667, 0.1667, 0.2676], ["H", 0.8333, 0.5, 0.2676], ["H", 0.0, 0.8333, 0.2676], ["H", 0.0, 0.3333, 0.2676], ["O", 0.0017, 0.0069, 0.6602], ["O", 0.3588, 0.7844, 0.9007], ["O", 0.3453, 0.1926, 0.9626], ["Zr", 0.318, 0.0184, 0.6867], ["O", 0.1849, 0.8219, 0.7702], ["O", 0.1908, 0.0016, 0.7207], ["Mg", 0.3824, 0.9927, 0.7482], ["O", 0.8133, 0.606, 0.8346], ["O", 0.0508, 0.1774, 0.7216], ["Zr", 0.0078, 0.148, 0.9346], ["O", 0.2797, 0.4926, 0.8987], ["Zr", 0.6326, 0.0016, 0.818], ["O", 0.6373, 0.398, 0.7837], ["O", 0.0024, 0.5102, 0.9616], ["Zr", 0.6765, 0.6803, 0.7392], ["O", 0.3537, 0.8566, 0.711], ["O", 0.8548, 0.8529, 0.7211], ["O", 0.1803, 0.3456, 0.6608], ["O", 0.3678, 0.3559, 0.7252], ["Zr", 0.1373, 0.5818, 0.7526], ["O", 0.5109, 0.6729, 0.715], ["O", 0.0223, 0.2378, 0.8449], ["O", 0.8591, 0.1969, 0.9612], ["O", 0.1415, 0.7846, 0.8431], ["O", 0.2978, 0.6732, 0.7848], ["O", 0.5737, 0.66, 0.904], ["Zr", 0.6199, 0.2051, 0.8712], ["O", 0.555, 0.6087, 0.8436], ["Zr", 0.8166, 0.4374, 0.8087], ["O", 0.9565, 0.4842, 0.7772], ["O", 0.1836, 0.1992, 0.9111], ["O", 0.694, 0.0101, 0.7101], ["O", 0.1911, 0.411, 0.7701], ["O", 0.4859, 0.503, 0.661], ["O", 0.5048, 0.1496, 0.7141], ["O", 0.3748, 0.167, 0.765], ["Zr", 0.0331, 0.8644, 0.7497], ["O", 0.167, 0.3265, 0.9624], ["Zr", 0.3297, 0.4635, 0.6922], ["Zr", 0.294, 0.8351, 0.81], ["O", 0.9781, 0.9856, 0.9628], ["O", 0.6919, 0.3436, 0.6609], ["O", 0.0051, 0.5261, 0.6615], ["O", 0.314, 0.6601, 0.9622], ["O", 0.2711, 0.5475, 0.8426], ["O", 0.2049, 0.5398, 0.7136], ["O", 0.9705, 0.4794, 0.8447], ["Zr", 0.2013, 0.2264, 0.7557], ["O", 0.6719, 0.8504, 0.6603], ["O", 0.4891, 0.9809, 0.7852], ["Zr", 0.9689, 0.6435, 0.8728], ["O", 0.0291, 0.6656, 0.7201], ["O", 0.8352, 0.726, 0.7742], ["O", 0.4163, 0.095, 0.8924], ["Zr", 0.9007, 0.0486, 0.8626], ["O", 0.3465, 0.6767, 0.661], ["Mg", 0.1789, 0.6756, 0.6857], ["Zr", 0.6912, 0.1906, 0.6913], ["O", 0.3345, 0.3272, 0.8036], ["O", 0.7007, 0.0647, 0.8615], ["O", 0.6678, 0.8355, 0.9626], ["Zr", 0.0903, 0.4138, 0.8695], ["O", 0.8332, 0.6604, 0.6606], ["O", 0.5057, 0.0083, 0.6608], ["O", 0.0702, 0.0303, 0.7742], ["Zr", 0.1987, 0.7068, 0.9327], ["O", 0.0458, 0.986, 0.8567], ["O", 0.6752, 0.3323, 0.9612], ["O", 0.0411, 0.5424, 0.9034], ["O", 0.864, 0.9726, 0.9069], ["O", 0.1722, 0.8312, 0.9627], ["Zr", 0.3504, 0.5241, 0.8021], ["O", 0.8389, 0.1625, 0.6617], ["O", 0.8229, 0.6756, 0.9614], ["O", 0.3633, 0.043, 0.8319], ["Zr", 0.7255, 0.7145, 0.8128], ["O", 0.1851, 0.8398, 0.6601], ["Zr", 0.7643, 0.7796, 0.9316], ["Zr", 0.3447, 0.3924, 0.9305], ["O", 0.5599, 0.6496, 0.7817], ["O", 0.777, 0.9227, 0.8227], ["Zr", 0.4892, 0.1645, 0.9366], ["Zr", 0.2158, 0.9754, 0.87], ["Zr", 0.854, 0.5371, 0.6927], ["O", 0.4878, 0.5055, 0.9635], ["O", 0.9549, 0.2678, 0.9036], ["Zr", 0.5175, 0.8351, 0.6907], ["O", 0.5544, 0.3383, 0.8489], ["O", 0.4621, 0.8289, 0.8362], ["O", 0.819, 0.3543, 0.715], ["O", 0.685, 0.5198, 0.7213], ["Mg", 0.5352, 0.3251, 0.7381], ["Zr", 0.8563, 0.3613, 0.9294], ["Zr", 0.4603, 0.2381, 0.8064], ["O", 0.5025, 0.3666, 0.9107], ["Zr", 0.627, 0.5134, 0.8787], ["O", 0.1178, 0.8169, 0.9003], ["Zr", 0.9018, 0.0394, 0.6946], ["Zr", 0.4295, 0.683, 0.8761], ["O", 0.4864, 0.0135, 0.9628], ["O", 0.6846, 0.2199, 0.8204], ["O", 0.8202, 0.6841, 0.8935], ["O", 0.7683, 0.42, 0.8876], ["O", 0.6695, 0.1841, 0.9145], ["O", 0.3377, 0.1715, 0.6589]]}, "structure_after_r2scan": {"lattice_angstrom": [[9.228, 5.328, 0.0], [-9.228, 5.328, 0.0], [0.0, 0.0, 43.988]], "sites_fractional": [["Si", 0.0011, 0.5031, 0.6239], ["Si", 0.1691, 0.8334, 0.6225], ["Si", 0.0027, 0.0006, 0.6228], ["Si", 0.169, 0.3347, 0.6236], ["Si", 0.3362, 0.6665, 0.6226], ["Si", 0.3355, 0.1699, 0.6221], ["Si", 0.4999, 0.5013, 0.6242], ["Si", 0.6707, 0.8355, 0.6231], ["Si", 0.502, 0.0012, 0.6224], ["Si", 0.6713, 0.3361, 0.6232], ["Si", 0.8337, 0.6664, 0.6238], ["Si", 0.8372, 0.1658, 0.6237], ["C", 0.1692, 0.6669, 0.609], ["C", 0.3354, 0.0014, 0.6086], ["C", 0.1682, 0.1682, 0.6087], ["C", 0.3345, 0.5006, 0.6086], ["C", 0.5023, 0.8345, 0.609], ["C", 0.5039, 0.3361, 0.6094], ["C", 0.6677, 0.6675, 0.6096], ["C", 0.8362, 0.0009, 0.6086], ["C", 0.6698, 0.1675, 0.6095], ["C", 0.8354, 0.5014, 0.6086], ["C", 0.0018, 0.8331, 0.6093], ["C", 0.0013, 0.335, 0.6101], ["Si", 0.1668, 0.6662, 0.5659], ["Si", 0.3336, 0.0, 0.5657], ["Si", 0.1667, 0.167, 0.5659], ["Si", 0.3334, 0.5, 0.5659], ["Si", 0.5003, 0.8333, 0.5658], ["Si", 0.501, 0.3342, 0.5661], ["Si", 0.6666, 0.6666, 0.5663], ["Si", 0.8338, 0.0001, 0.5658], ["Si", 0.6674, 0.1668, 0.566], ["Si", 0.8336, 0.5001, 0.5659], ["Si", 0.0, 0.833, 0.5661], ["Si", 0.0, 0.3336, 0.5664], ["C", 0.1667, 0.5, 0.5516], ["C", 0.3333, 0.8333, 0.5516], ["C", 0.1667, 1.0, 0.5516], ["C", 0.3333, 0.3333, 0.5516], ["C", 0.5, 0.6667, 0.5516], ["C", 0.5, 0.1667, 0.5516], ["C", 0.6667, 0.5, 0.5516], ["C", 0.8333, 0.8333, 0.5516], ["C", 0.6667, 1.0, 0.5516], ["C", 0.8333, 0.3333, 0.5516], ["C", 0.0, 0.6667, 0.5516], ["C", 0.0, 0.1667, 0.5516], ["Si", 0.1667, 0.5, 0.5085], ["Si", 0.3333, 0.8333, 0.5085], ["Si", 0.1667, 1.0, 0.5085], ["Si", 0.3333, 0.3333, 0.5085], ["Si", 0.5, 0.6667, 0.5085], ["Si", 0.5, 0.1667, 0.5085], ["Si", 0.6667, 0.5, 0.5085], ["Si", 0.8333, 0.8333, 0.5085], ["Si", 0.6667, 1.0, 0.5085], ["Si", 0.8333, 0.3333, 0.5085], ["Si", 0.0, 0.6667, 0.5085], ["Si", 0.0, 0.1667, 0.5085], ["C", 0.1667, 0.6667, 0.4942], ["C", 0.3333, 0.0, 0.4942], ["C", 0.1667, 0.1667, 0.4942], ["C", 0.3333, 0.5, 0.4942], ["C", 0.5, 0.8333, 0.4942], ["C", 0.5, 0.3333, 0.4942], ["C", 0.6667, 0.6667, 0.4942], ["C", 0.8333, 0.0, 0.4942], ["C", 0.6667, 0.1667, 0.4942], ["C", 0.8333, 0.5, 0.4942], ["C", 0.0, 0.8333, 0.4942], ["C", 0.0, 0.3333, 0.4942], ["Si", 0.1667, 0.6667, 0.4513], ["Si", 0.3333, 0.0, 0.4513], ["Si", 0.1667, 0.1667, 0.4513], ["Si", 0.3333, 0.5, 0.4513], ["Si", 0.5, 0.8333, 0.4513], ["Si", 0.5, 0.3333, 0.4513], ["Si", 0.6667, 0.6667, 0.4513], ["Si", 0.8333, 0.0, 0.4513], ["Si", 0.6667, 0.1667, 0.4513], ["Si", 0.8333, 0.5, 0.4513], ["Si", 0.0, 0.8333, 0.4513], ["Si", 0.0, 0.3333, 0.4513], ["C", 1.0, 0.5, 0.4371], ["C", 0.1667, 0.8333, 0.4371], ["C", 0.0, 0.0, 0.4371], ["C", 0.1667, 0.3333, 0.4371], ["C", 0.3333, 0.6667, 0.4371], ["C", 0.3333, 0.1667, 0.4371], ["C", 0.5, 0.5, 0.4371], ["C", 0.6667, 0.8333, 0.4371], ["C", 0.5, 1.0, 0.4371], ["C", 0.6667, 0.3333, 0.4371], ["C", 0.8333, 0.6667, 0.4371], ["C", 0.8333, 0.1667, 0.4371], ["Si", 1.0, 0.5, 0.394], ["Si", 0.1667, 0.8333, 0.394], ["Si", 0.0, 0.0, 0.394], ["Si", 0.1667, 0.3333, 0.394], ["Si", 0.3333, 0.6667, 0.394], ["Si", 0.3333, 0.1667, 0.394], ["Si", 0.5, 0.5, 0.394], ["Si", 0.6667, 0.8333, 0.394], ["Si", 0.5, 1.0, 0.394], ["Si", 0.6667, 0.3333, 0.394], ["Si", 0.8333, 0.6667, 0.394], ["Si", 0.8333, 0.1667, 0.394], ["C", 0.1667, 0.6667, 0.3797], ["C", 0.3333, 0.0, 0.3797], ["C", 0.1667, 0.1667, 0.3797], ["C", 0.3333, 0.5, 0.3797], ["C", 0.5, 0.8333, 0.3797], ["C", 0.5, 0.3333, 0.3797], ["C", 0.6667, 0.6667, 0.3797], ["C", 0.8333, 0.0, 0.3797], ["C", 0.6667, 0.1667, 0.3797], ["C", 0.8333, 0.5, 0.3797], ["C", 0.0, 0.8333, 0.3797], ["C", 0.0, 0.3333, 0.3797], ["H", 0.1667, 0.6667, 0.3554], ["H", 0.3333, 0.0, 0.3554], ["H", 0.1667, 0.1667, 0.3554], ["H", 0.3333, 0.5, 0.3554], ["H", 0.5, 0.8333, 0.3554], ["H", 0.5, 0.3333, 0.3554], ["H", 0.6667, 0.6667, 0.3554], ["H", 0.8333, 0.0, 0.3554], ["H", 0.6667, 0.1667, 0.3554], ["H", 0.8333, 0.5, 0.3554], ["H", 0.0, 0.8333, 0.3554], ["H", 0.0, 0.3333, 0.3554], ["Si", 0.9999, 0.502, 0.9997], ["Si", 0.1659, 0.8327, 0.9997], ["Si", 0.9961, 0.995, 0.001], ["Si", 0.1651, 0.332, 0.0004], ["Si", 0.329, 0.664, 0.9993], ["Si", 0.3323, 0.1694, 0.0005], ["Si", 0.4984, 0.5014, 1.0], ["Si", 0.664, 0.8333, 0.9997], ["Si", 0.4959, 0.9991, 0.0001], ["Si", 0.6668, 0.3331, 0.9993], ["Si", 0.8298, 0.6668, 0.9989], ["Si", 0.8348, 0.1693, 0.9995], ["C", 0.1651, 0.6664, 0.0144], ["C", 0.3308, 0.0013, 0.0142], ["C", 0.1639, 0.1649, 0.0142], ["C", 0.3309, 0.4989, 0.0141], ["C", 0.4967, 0.8322, 0.0133], ["C", 0.5012, 0.3349, 0.0139], ["C", 0.6651, 0.6673, 0.0142], ["C", 0.8312, 0.0009, 0.014], ["C", 0.6663, 0.1661, 0.0135], ["C", 0.832, 0.5003, 0.0131], ["C", 0.9982, 0.8304, 0.014], ["C", 0.0001, 0.3352, 0.014], ["Si", 0.1662, 0.6663, 0.0571], ["Si", 0.3325, 0.0001, 0.0571], ["Si", 0.1662, 0.1662, 0.0572], ["Si", 0.3327, 0.4998, 0.0571], ["Si", 0.4992, 0.8328, 0.0568], ["Si", 0.5007, 0.3337, 0.057], ["Si", 0.6664, 0.6667, 0.057], ["Si", 0.8326, 0.0002, 0.057], ["Si", 0.6667, 0.1665, 0.0568], ["Si", 0.8329, 0.5002, 0.0567], ["Si", 0.9996, 0.8323, 0.057], ["Si", 0.0002, 0.3339, 0.0571], ["C", 0.1667, 0.5, 0.0714], ["C", 0.3333, 0.8333, 0.0714], ["C", 0.1667, 1.0, 0.0714], ["C", 0.3333, 0.3333, 0.0714], ["C", 0.5, 0.6667, 0.0714], ["C", 0.5, 0.1667, 0.0714], ["C", 0.6667, 0.5, 0.0714], ["C", 0.8333, 0.8333, 0.0714], ["C", 0.6667, 1.0, 0.0714], ["C", 0.8333, 0.3333, 0.0714], ["C", 0.0, 0.6667, 0.0714], ["C", 0.0, 0.1667, 0.0714], ["Si", 0.1667, 0.5, 0.1145], ["Si", 0.3333, 0.8333, 0.1145], ["Si", 0.1667, 1.0, 0.1145], ["Si", 0.3333, 0.3333, 0.1145], ["Si", 0.5, 0.6667, 0.1145], ["Si", 0.5, 0.1667, 0.1145], ["Si", 0.6667, 0.5, 0.1145], ["Si", 0.8333, 0.8333, 0.1145], ["Si", 0.6667, 1.0, 0.1145], ["Si", 0.8333, 0.3333, 0.1145], ["Si", 0.0, 0.6667, 0.1145], ["Si", 0.0, 0.1667, 0.1145], ["C", 0.1667, 0.6667, 0.1288], ["C", 0.3333, 0.0, 0.1288], ["C", 0.1667, 0.1667, 0.1288], ["C", 0.3333, 0.5, 0.1288], ["C", 0.5, 0.8333, 0.1288], ["C", 0.5, 0.3333, 0.1288], ["C", 0.6667, 0.6667, 0.1288], ["C", 0.8333, 0.0, 0.1288], ["C", 0.6667, 0.1667, 0.1288], ["C", 0.8333, 0.5, 0.1288], ["C", 0.0, 0.8333, 0.1288], ["C", 0.0, 0.3333, 0.1288], ["Si", 0.1667, 0.6667, 0.1717], ["Si", 0.3333, 0.0, 0.1717], ["Si", 0.1667, 0.1667, 0.1717], ["Si", 0.3333, 0.5, 0.1717], ["Si", 0.5, 0.8333, 0.1717], ["Si", 0.5, 0.3333, 0.1717], ["Si", 0.6667, 0.6667, 0.1717], ["Si", 0.8333, 0.0, 0.1717], ["Si", 0.6667, 0.1667, 0.1717], ["Si", 0.8333, 0.5, 0.1717], ["Si", 0.0, 0.8333, 0.1717], ["Si", 0.0, 0.3333, 0.1717], ["C", 1.0, 0.5, 0.1859], ["C", 0.1667, 0.8333, 0.1859], ["C", 0.0, 0.0, 0.1859], ["C", 0.1667, 0.3333, 0.1859], ["C", 0.3333, 0.6667, 0.1859], ["C", 0.3333, 0.1667, 0.1859], ["C", 0.5, 0.5, 0.1859], ["C", 0.6667, 0.8333, 0.1859], ["C", 0.5, 1.0, 0.1859], ["C", 0.6667, 0.3333, 0.1859], ["C", 0.8333, 0.6667, 0.1859], ["C", 0.8333, 0.1667, 0.1859], ["Si", 1.0, 0.5, 0.229], ["Si", 0.1667, 0.8333, 0.229], ["Si", 0.0, 0.0, 0.229], ["Si", 0.1667, 0.3333, 0.229], ["Si", 0.3333, 0.6667, 0.229], ["Si", 0.3333, 0.1667, 0.229], ["Si", 0.5, 0.5, 0.229], ["Si", 0.6667, 0.8333, 0.229], ["Si", 0.5, 1.0, 0.229], ["Si", 0.6667, 0.3333, 0.229], ["Si", 0.8333, 0.6667, 0.229], ["Si", 0.8333, 0.1667, 0.229], ["C", 0.1667, 0.6667, 0.2433], ["C", 0.3333, 0.0, 0.2433], ["C", 0.1667, 0.1667, 0.2433], ["C", 0.3333, 0.5, 0.2433], ["C", 0.5, 0.8333, 0.2433], ["C", 0.5, 0.3333, 0.2433], ["C", 0.6667, 0.6667, 0.2433], ["C", 0.8333, 0.0, 0.2433], ["C", 0.6667, 0.1667, 0.2433], ["C", 0.8333, 0.5, 0.2433], ["C", 0.0, 0.8333, 0.2433], ["C", 0.0, 0.3333, 0.2433], ["H", 0.1667, 0.6667, 0.2676], ["H", 0.3333, 0.0, 0.2676], ["H", 0.1667, 0.1667, 0.2676], ["H", 0.3333, 0.5, 0.2676], ["H", 0.5, 0.8333, 0.2676], ["H", 0.5, 0.3333, 0.2676], ["H", 0.6667, 0.6667, 0.2676], ["H", 0.8333, 0.0, 0.2676], ["H", 0.6667, 0.1667, 0.2676], ["H", 0.8333, 0.5, 0.2676], ["H", 0.0, 0.8333, 0.2676], ["H", 0.0, 0.3333, 0.2676], ["O", 0.9998, 0.0011, 0.6599], ["O", 0.3429, 0.7617, 0.8999], ["O", 0.3438, 0.1876, 0.9628], ["Zr", 0.3142, 0.0123, 0.6865], ["O", 0.174, 0.8021, 0.77], ["O", 0.1846, 0.9886, 0.721], ["Mg", 0.374, 0.9751, 0.7482], ["O", 0.8026, 0.5831, 0.8345], ["O", 0.0373, 0.1571, 0.7216], ["Zr", 0.0008, 0.1341, 0.9349], ["O", 0.2689, 0.4732, 0.8986], ["Zr", 0.6227, 0.9775, 0.8175], ["O", 0.6263, 0.3789, 0.7845], ["O", 0.9984, 0.5033, 0.9616], ["Zr", 0.6666, 0.6636, 0.7384], ["O", 0.3482, 0.8464, 0.7105], ["O", 0.845, 0.8364, 0.7205], ["O", 0.1768, 0.3399, 0.6606], ["O", 0.3587, 0.341, 0.7248], ["Zr", 0.1251, 0.5597, 0.7523], ["O", 0.5046, 0.6629, 0.7143], ["O", 0.0109, 0.2114, 0.8465], ["O", 0.8561, 0.189, 0.9617], ["O", 0.133, 0.761, 0.8437], ["O", 0.2824, 0.6487, 0.7851], ["O", 0.5601, 0.6388, 0.9034], ["Zr", 0.6135, 0.1832, 0.8716], ["O", 0.5436, 0.5856, 0.8431], ["Zr", 0.8066, 0.4124, 0.8089], ["O", 0.9447, 0.4599, 0.777], ["O", 0.1774, 0.1873, 0.9118], ["O", 0.687, 0.0006, 0.71], ["O", 0.1813, 0.39, 0.7694], ["O", 0.484, 0.4986, 0.661], ["O", 0.5011, 0.1394, 0.7141], ["O", 0.3672, 0.149, 0.7649], ["Zr", 0.0234, 0.8449, 0.7489], ["O", 0.163, 0.3183, 0.9624], ["Zr", 0.326, 0.4536, 0.6917], ["Zr", 0.2823, 0.8137, 0.8098], ["O", 0.9841, 0.9846, 0.9639], ["O", 0.6888, 0.3377, 0.6609], ["O", 0.0025, 0.5208, 0.6613], ["O", 0.3111, 0.6539, 0.9623], ["O", 0.2592, 0.5232, 0.8424], ["O", 0.2002, 0.5289, 0.7133], ["O", 0.958, 0.4549, 0.8449], ["Zr", 0.1898, 0.2051, 0.7546], ["O", 0.6717, 0.8466, 0.6604], ["O", 0.4777, 0.9575, 0.7851], ["Zr", 0.957, 0.6216, 0.8731], ["O", 0.0212, 0.6517, 0.72], ["O", 0.8255, 0.7086, 0.7734], ["O", 0.4085, 0.0744, 0.8925], ["Zr", 0.8885, 0.0202, 0.8628], ["O", 0.3427, 0.6703, 0.6608], ["Mg", 0.1747, 0.668, 0.6857], ["Zr", 0.6876, 0.1818, 0.6908], ["O", 0.3212, 0.305, 0.8041], ["O", 0.6878, 0.038, 0.8616], ["O", 0.6672, 0.8309, 0.9625], ["Zr", 0.079, 0.3913, 0.8698], ["O", 0.8313, 0.6558, 0.6607], ["O", 0.5023, 0.0024, 0.6607], ["O", 0.0609, 0.0103, 0.7737], ["Zr", 0.1872, 0.6914, 0.9335], ["O", 0.0356, 0.9605, 0.8575], ["O", 0.6714, 0.3235, 0.9611], ["O", 0.0314, 0.5233, 0.9035], ["O", 0.8558, 0.9527, 0.9076], ["O", 0.1704, 0.825, 0.9626], ["Zr", 0.3391, 0.5021, 0.8018], ["O", 0.8347, 0.155, 0.6616], ["O", 0.8193, 0.669, 0.9615], ["O", 0.3482, 0.0203, 0.8312], ["Zr", 0.7132, 0.6881, 0.8121], ["O", 0.1828, 0.8348, 0.6601], ["Zr", 0.7465, 0.7574, 0.9315], ["Zr", 0.3396, 0.381, 0.9312], ["O", 0.5482, 0.6261, 0.7809], ["O", 0.7646, 0.8952, 0.823], ["Zr", 0.482, 0.1527, 0.9366], ["Zr", 0.2073, 0.9519, 0.8705], ["Zr", 0.8475, 0.5263, 0.6917], ["O", 0.4886, 0.5021, 0.963], ["O", 0.9434, 0.2506, 0.9042], ["Zr", 0.5114, 0.8257, 0.6901], ["O", 0.5441, 0.3132, 0.8491], ["O", 0.4504, 0.807, 0.8358], ["O", 0.8202, 0.3449, 0.714], ["O", 0.6761, 0.5033, 0.7208], ["Mg", 0.5258, 0.3103, 0.7386], ["Zr", 0.849, 0.3467, 0.9302], ["Zr", 0.4469, 0.2172, 0.8067], ["O", 0.4945, 0.3503, 0.9109], ["Zr", 0.6164, 0.4917, 0.878], ["O", 0.1042, 0.7957, 0.9009], ["Zr", 0.8904, 0.0215, 0.6935], ["Zr", 0.4159, 0.6622, 0.8756], ["O", 0.4843, 0.0071, 0.9632], ["O", 0.675, 0.1959, 0.8204], ["O", 0.8074, 0.6629, 0.8932], ["O", 0.7594, 0.4017, 0.8875], ["O", 0.6618, 0.1689, 0.915], ["O", 0.3352, 0.166, 0.6592]]}, "definitions": "The barrier for holes is the channel's valence edge less the insulator's, and that for electrons is the insulator's conduction edge less the channel's. By our own rule, the glass's valence edge passes over one filled level for every 20 anions, which in oxides usually puts it 0.2 to 0.7 eV under the highest, and with nitrogen can put it further. Its conduction edge passes over up to as many empty levels that are spread over fewer than ten atoms.", "run_times": ["r²SCAN and HSE06 on the channel's crystal (8 atoms): 8 s on 16 vCPUs (Intel Xeon).", "melt, quench and vibrations of the glass with PET-MAD, 6 runs (104 atoms): 2,527 to 2,628 s each on 4 vCPUs (AMD EPYC).", "r²SCAN relaxation of the glass in the DFT code, 6 runs (104 atoms): 164 to 568 s each on 16 vCPUs (AMD EPYC).", "levels of the glass in the DFT code, once with HSE06 and twice with dielectric-dependent PBE0, 6 runs (104 atoms): 197 to 679 s each on 16 vCPUs (AMD EPYC, Intel Xeon).", "melt and quench of the insulator on the channel with PET-MAD, 10 runs (273 atoms): 1,093 to 2,692 s each on 16 vCPUs (AMD EPYC).", "r²SCAN relaxation of the stack in the DFT code, 10 runs (369 atoms): 146 to 376 s each on 16 vCPUs (AMD EPYC, Intel Xeon)."]}